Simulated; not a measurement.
{"formula": "Y4C2Sb", "space_group": "Cmcm", "property": "Mössbauer parameters", "of": {"nucleus": "121Sb"}, "method": {"name": "r²SCAN", "program": "dft", "known_error": "In our tests its isomer shifts missed 16 measured ones by 0.5 mm/s on average, and its quadrupole couplings missed 83 measured ones of various elements, three of them Sb's, by 10% in the median."}, "notes": ["The parameters are for atoms at rest. Velocities are for the γ ray of 37.13 keV. The coupling is eQVzz, for the ground level's tabulated quadrupole moment Q of −543 mb (Stone, IAEA, INDC(NDS)-0833, 2021).", "The hyperfine field rests on the calculated magnetic order, leaves out its orbital and dipolar parts, and isn't given as a value. At Sb in Pd₂MnSb it was 15% too large (Phys. Rev. C 13, OSTI 7362589).", "The isomer shift is against InSb, from the density at the nucleus by a straight line that is fitted to the measured shifts of 16 sites. In our tests that line put InSb itself at +0.47 mm/s, and not at zero. How well it ranks similar crystals hasn't been tested.", "Spin–orbit coupling is left out, which can move the gradients at and beside Sb. In our tests it moved some heavy elements' by next to nothing, and Bi's in Bi₂Se₃ by over half.", "The gradients are those of the magnetic state, whose order, uneven filling of the orbitals or slight distortion can give a site a gradient or an asymmetry that the structure's symmetry forbids.", "The remaining notes are on the crystal's structure and ground state.", "r²SCAN can give a metal moments that are too large, or that the real one lacks, and can choose the wrong order."], "caution": "The crystal's structure or ground state is in some doubt; see the notes after the results.", "structure": {"cell": {"a": 3.848, "b": 12.315, "c": 12.808}, "sites": [["Y", "4a", 0, 0, 0], ["Y", "4c", 0, 0.4207, 0.25], ["Y", "8f", 0, 0.2614, 0.6029], ["C", "8f", 0, 0.3638, 0.0587], ["Sb", "4c", 0, 0.1105, 0.25]], "relaxed_in": "r²SCAN", "starting_structure": "a calculated one from the Alexandria database"}, "values": {"sites": {"Sb": {"isomer_shift_mm_per_s": 1.52, "quadrupole_coupling_mm_per_s": 4.81, "Vzz_1e21_V_per_m2": -11.0, "asymmetry": 0.12, "Vzz_axis": "along a", "contact_hyperfine_field_T": null}}}, "ground_state": {"method": "r²SCAN", "program": "dft", "energy_above_hull_meV_per_atom": 9, "magnetic_order": "ferromagnetic", "kind_of_order_is_decided_in_this_method": false}, "notes_on_the_results": {"notes": ["At Sb the calculation gives a contact hyperfine field of +1.0 T, counted as positive along the crystal's net spin moment.", "By Löwdin's projections, Sb's valence shell holds 1.49 s and 3.98 p electrons, of which the p orbital along the axis of Vzz holds 1.35 electrons, and the two across it 1.32 each on average. These counts move charge from anions to cations, so they compare only between sites with like neighbours, and to about 0.03 electron. In our tests an imbalance of under 0.2 electron followed the gradient poorly. In a few test crystals an s electron was worth about −19 mm/s of shift, and a p electron +1.", "The remaining notes are on the crystal's structure and ground state.", "The magnetic order is undecided, since a rougher run with opposed spins, which are slight within the atomic spheres, ended near or below parallel spins and wasn't followed up."]}, "run_times": {"this_property": ["r²SCAN single point with electric field gradients, 2 runs (14 atoms, spin-polarised): 37 s (324 k-points) and 50 s (640 k-points) on 16 vCPUs (AMD EPYC).", "r²SCAN single point (14 atoms, 324 k-points, spin-polarised): 46 s on 16 vCPUs (AMD EPYC).", "Together these used 35 vCPU-minutes."]}}